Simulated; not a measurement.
{"material": "amorphous Al₀.₅Ca₀.₅O₀.₉₁N₀.₂₃ on Si₃Ge", "family": "amorphous insulators on silicon, germanium and other cubic channels", "design": {"channel": "Si3Ge", "host": "Ca", "guest": "Al", "share": 0.5, "nitrogen": 0.2}, "what": "one cell of amorphous Al₀.₅Ca₀.₅O₀.₉₁N₀.₂₃", "formula": "Al29Ca29N13O53", "method": "Quenched from the melt with the learned potential PET-MAD, which also gave the vibrations, and relaxed with its cell in r²SCAN (our DFT code). The gap with vibrations is from one snapshot, so its difference from the gap at rest is noisy. A gap is at Γ. It passes over one filled level for every 20 anions, and up to as many empty ones that are spread over fewer than ten atoms. Our DFT code is version 0.2.0, and VASP is version 6.6.1, in our patched build r10. PET-MAD gives forces in two ways, as the gradient of its energy and by a quicker direct prediction, which needn't agree with it. This cell was quenched with the gradient, and the glasses in the method's own check against measurements with the direct forces. The optical permittivity is from r²SCAN in VASP.", "check_against_measurements": {"summary": "This method failed its check, against internal photoemission from one group on 12 channels and photoemission from seven groups on silicon. Between channels, a change in the insulator's conduction edge over the channel's valence edge was 0.68 eV off (root mean square), where 0.5 was allowed and predicting no change gives 0.70. A change of insulator was 0.69 eV off for electrons, against 0.64, and 0.87 for holes, against 0.92. Without silica, both were about twice as far off as predicting no change. Against internal photoemission, the conduction edges of insulators other than silica lay 0.5 eV too low on silicon, on average, and 0.5 eV too high on germanium. Barriers for holes were 0.7 eV too high on average, and Al₂O₃'s and HfO₂'s on silicon 0.9 to 2.3 eV too high. Nine of the alloy channels weren't compared, SiGe among them. The channel's gap, which the barrier for electrons subtracts, is unchecked, as are the density, the permittivity and the bonds.", "properties": {}}, "caveats": ["By our own rule, a cell is partly crystallised if its cations' strongest Bragg peak is over half a perfect crystal's. Glassy ones have 0.15 to 0.4 of it, and some lie between.", "The hybrid's gaps of these glasses can miss those of real films by about 2 eV either way. Silica's is 9.9 eV against a measured 8.9 (Afanas'ev and Stesmans, 2000)."], "quench_ps": 13.8, "partly_crystallised": false, "density_g_cm3": 2.905, "optical_permittivity_zz": 3.234, "gap_ev": {"r2scan": 2.752, "hse06": 3.556, "dielectric_dependent_pbe0": 4.747, "dielectric_dependent_pbe0_with_vibrations": 4.46}, "cations": {"Al": {"anions_around": 4.034, "median_bond_angstrom": 1.795}, "Ca": {"anions_around": 5.793, "median_bond_angstrom": 2.417}}, "largest_force_left_ev_angstrom": 0.036, "structure_from_learned_potential": {"lattice_angstrom": [[12.009, 0.0, 0.0], [0.0, 12.009, 0.0], [0.0, 0.0, 12.009]], "sites_fractional": [["Al", 0.8875, 0.79, 0.0256], ["O", 0.471, 0.251, 0.2513], ["Ca", 0.5707, 0.5563, 0.7122], ["O", 0.2377, 0.9327, 0.2943], ["Ca", 0.0286, 0.7264, 0.484], ["Al", 0.7189, 0.285, 0.0619], ["O", 0.1791, 0.9681, 0.7288], ["Ca", 0.95, 0.33, 0.8935], ["Ca", 0.3032, 0.3492, 0.8491], ["Al", 0.4825, 0.8821, 0.3389], ["Ca", 0.0823, 0.3809, 0.6435], ["O", 0.0367, 0.2769, 0.0564], ["O", 0.3661, 0.3604, 0.4747], ["O", 0.4923, 0.2984, 0.8617], ["Ca", 0.4613, 0.2468, 0.049], ["Al", 0.7444, 0.8401, 0.387], ["Al", 0.152, 0.8873, 0.1821], ["O", 0.602, 0.8096, 0.3911], ["Al", 0.1033, 0.5323, 0.8932], ["Ca", 0.5543, 0.3035, 0.4968], ["N", 0.7725, 0.7438, 0.7035], ["Ca", 0.3362, 0.0949, 0.2917], ["O", 0.9477, 0.3117, 0.4961], ["O", 0.7949, 0.9542, 0.8109], ["O", 0.2143, 0.1469, 0.146], ["Ca", 0.7793, 0.1523, 0.7746], ["O", 0.9455, 0.1664, 0.2424], ["Ca", 0.9462, 0.6854, 0.7665], ["O", 0.7904, 0.8091, 0.2529], ["O", 0.3474, 0.7906, 0.904], ["Ca", 0.5935, 0.0103, 0.9767], ["O", 0.9057, 0.674, 0.1128], ["O", 0.589, 0.3885, 0.0584], ["Al", 0.9095, 0.9584, 0.9011], ["O", 0.158, 0.5341, 0.0253], ["O", 0.585, 0.8452, 0.0991], ["O", 0.8631, 0.9379, 0.0422], ["N", 0.4977, 0.0077, 0.266], ["O", 0.0351, 0.4026, 0.2583], ["Al", 0.5264, 0.2311, 0.7341], ["Ca", 0.3995, 0.8656, 0.0868], ["O", 0.7688, 0.7446, 0.9489], ["N", 0.4272, 0.6808, 0.7211], ["Ca", 0.0872, 0.0581, 0.3884], ["Al", 0.7902, 0.6644, 0.5792], ["Al", 0.624, 0.7558, 0.995], ["Ca", 0.791, 0.4021, 0.6053], ["Al", 0.4525, 0.8128, 0.7989], ["Al", 0.1828, 0.2629, 0.0515], ["Ca", 0.7946, 0.5424, 0.0], ["O", 0.7549, 0.5906, 0.3036], ["O", 0.6446, 0.1636, 0.1215], ["Ca", 0.6182, 0.3979, 0.2402], ["O", 0.1805, 0.6404, 0.8235], ["O", 0.6336, 0.9823, 0.5752], ["Al", 0.6417, 0.3569, 0.8466], ["O", 0.5398, 0.5315, 0.3445], ["O", 0.0049, 0.8194, 0.6493], ["Al", 0.569, 0.1358, 0.2527], ["Al", 0.3347, 0.6457, 0.8443], ["O", 0.3949, 0.8802, 0.4615], ["N", 0.8086, 0.3504, 0.1666], ["O", 0.7825, 0.9808, 0.4036], ["O", 0.9791, 0.6433, 0.3285], ["Al", 0.3194, 0.2398, 0.5513], ["Al", 0.5344, 0.0358, 0.669], ["O", 0.9793, 0.8233, 0.9104], ["Al", 0.9311, 0.1893, 0.5806], ["Al", 0.5362, 0.5126, 0.9853], ["N", 0.4483, 0.1627, 0.6178], ["O", 0.5929, 0.1033, 0.7852], ["O", 0.913, 0.5715, 0.5797], ["Ca", 0.5396, 0.7861, 0.5745], ["Ca", 0.843, 0.9897, 0.2212], ["O", 0.6466, 0.1667, 0.379], ["Ca", 0.3008, 0.3512, 0.2646], ["O", 0.8307, 0.7711, 0.4807], ["Al", 0.2966, 0.5007, 0.0668], ["Al", 0.8609, 0.6818, 0.2546], ["N", 0.3034, 0.5381, 0.2231], ["Ca", 0.3123, 0.0005, 0.5944], ["Ca", 0.8186, 0.2471, 0.3592], ["Ca", 0.1103, 0.1395, 0.7685], ["O", 0.9534, 0.5356, 0.8905], ["Al", 0.6984, 0.0718, 0.4799], ["O", 0.4492, 0.9222, 0.6979], ["Al", 0.7235, 0.8195, 0.8171], ["Al", 0.2621, 0.8446, 0.411], ["O", 0.9417, 0.2626, 0.7117], ["Al", 0.0829, 0.9379, 0.622], ["N", 0.3001, 0.3486, 0.0655], ["Al", 0.2686, 0.071, 0.0245], ["O", 0.6081, 0.6216, 0.0566], ["O", 0.6382, 0.5013, 0.8763], ["O", 0.1926, 0.9467, 0.0469], ["O", 0.1602, 0.8953, 0.5016], ["Al", 0.2933, 0.6851, 0.2504], ["O", 0.2118, 0.1716, 0.9318], ["O", 0.2454, 0.7006, 0.3939], ["Ca", 0.1689, 0.838, 0.8728], ["O", 0.2286, 0.2694, 0.6634], ["O", 0.2577, 0.1415, 0.4572], ["O", 0.7857, 0.1594, 0.5609], ["N", 0.6299, 0.3372, 0.6905], ["Ca", 0.0264, 0.0816, 0.0824], ["O", 0.1925, 0.7492, 0.1657], ["O", 0.7184, 0.3977, 0.4233], ["N", 0.3905, 0.5415, 0.9469], ["Al", 0.6679, 0.5391, 0.4154], ["O", 0.9756, 0.084, 0.8923], ["O", 0.0257, 0.944, 0.2223], ["Al", 0.9567, 0.3071, 0.1797], ["O", 0.4158, 0.7703, 0.2569], ["Ca", 0.8403, 0.9133, 0.6156], ["O", 0.1231, 0.403, 0.8252], ["N", 0.0049, 0.0595, 0.5781], ["Ca", 0.375, 0.5444, 0.4266], ["Ca", 0.92, 0.4751, 0.3851], ["Ca", 0.0853, 0.5752, 0.1855], ["Ca", 0.5922, 0.6936, 0.2312], ["N", 0.5838, 0.8343, 0.8709], ["O", 0.4103, 0.0511, 0.0189], ["N", 0.7566, 0.2845, 0.9155], ["N", 0.6607, 0.5943, 0.5508]]}, "structure_after_r2scan": {"lattice_angstrom": [[11.853, 0.052, -0.2], [0.052, 11.853, 0.27], [-0.2, 0.27, 12.113]], "sites_fractional": [["Al", 0.9122, 0.8141, 0.0536], ["O", 0.443, 0.2511, 0.2592], ["Ca", 0.606, 0.5884, 0.7295], ["O", 0.2176, 0.918, 0.2829], ["Ca", 0.0307, 0.7165, 0.5038], ["Al", 0.7193, 0.3045, 0.0864], ["O", 0.19, 0.972, 0.7203], ["Ca", 0.9413, 0.3151, 0.9005], ["Ca", 0.3045, 0.3429, 0.8507], ["Al", 0.4864, 0.8847, 0.3274], ["Ca", 0.0709, 0.4039, 0.6568], ["O", 0.0404, 0.2673, 0.0568], ["O", 0.3746, 0.3814, 0.4867], ["O", 0.4922, 0.288, 0.8663], ["Ca", 0.4623, 0.2334, 0.056], ["Al", 0.7572, 0.8525, 0.3889], ["Al", 0.1628, 0.8637, 0.158], ["O", 0.612, 0.8181, 0.3879], ["Al", 0.1, 0.5193, 0.8974], ["Ca", 0.5605, 0.3163, 0.5113], ["N", 0.7653, 0.7383, 0.7068], ["Ca", 0.3234, 0.0814, 0.2854], ["O", 0.9458, 0.2908, 0.4753], ["O", 0.7874, 0.9549, 0.8059], ["O", 0.2118, 0.1178, 0.1287], ["Ca", 0.7745, 0.1604, 0.7783], ["O", 0.9608, 0.1736, 0.2503], ["Ca", 0.9449, 0.6885, 0.7856], ["O", 0.7968, 0.8172, 0.2572], ["O", 0.3426, 0.777, 0.8792], ["Ca", 0.5853, 0.0013, 0.9379], ["O", 0.9105, 0.6755, 0.1248], ["O", 0.5824, 0.391, 0.0759], ["Al", 0.8992, 0.9694, 0.9031], ["O", 0.1562, 0.5323, 0.0283], ["O", 0.6029, 0.8565, 0.0883], ["O", 0.8394, 0.9574, 0.0378], ["N", 0.5093, 0.0157, 0.2575], ["O", 0.071, 0.3925, 0.2612], ["Al", 0.5242, 0.2304, 0.7378], ["Ca", 0.4, 0.8372, 0.0568], ["O", 0.7798, 0.75, 0.9556], ["N", 0.4238, 0.6683, 0.7022], ["Ca", 0.0673, 0.1508, 0.409], ["Al", 0.7988, 0.6642, 0.585], ["Al", 0.6362, 0.755, 0.9956], ["Ca", 0.7916, 0.4071, 0.6074], ["Al", 0.4481, 0.8009, 0.7807], ["Al", 0.185, 0.245, 0.0426], ["Ca", 0.8113, 0.5458, 0.0212], ["O", 0.7664, 0.5978, 0.3132], ["O", 0.6638, 0.1887, 0.1776], ["Ca", 0.5059, 0.4319, 0.2381], ["O", 0.1725, 0.6253, 0.8139], ["O", 0.6263, 0.9775, 0.5724], ["Al", 0.6397, 0.3512, 0.8582], ["O", 0.5389, 0.5584, 0.3613], ["O", 0.0105, 0.8214, 0.664], ["Al", 0.556, 0.1547, 0.278], ["Al", 0.3292, 0.6328, 0.8289], ["O", 0.393, 0.8908, 0.4416], ["N", 0.8358, 0.3742, 0.1646], ["O", 0.7729, 0.9986, 0.3931], ["O", 0.9927, 0.6382, 0.3404], ["Al", 0.3177, 0.2567, 0.5508], ["Al", 0.5296, 0.0373, 0.6609], ["O", 0.979, 0.8398, 0.9184], ["Al", 0.9221, 0.1892, 0.5838], ["Al", 0.5369, 0.5134, 0.9876], ["N", 0.4425, 0.1693, 0.6191], ["O", 0.5913, 0.0963, 0.7771], ["O", 0.9265, 0.5731, 0.6011], ["Ca", 0.5483, 0.7997, 0.5636], ["Ca", 0.7092, 0.981, 0.1814], ["O", 0.6255, 0.1794, 0.4056], ["Ca", 0.2663, 0.3534, 0.2804], ["O", 0.8394, 0.7789, 0.49], ["Al", 0.2982, 0.49, 0.0602], ["Al", 0.8738, 0.6893, 0.2644], ["N", 0.3329, 0.5242, 0.2083], ["Ca", 0.3086, 0.0059, 0.5773], ["Ca", 0.7955, 0.2415, 0.327], ["Ca", 0.1106, 0.1419, 0.7607], ["O", 0.9501, 0.5282, 0.8967], ["Al", 0.6941, 0.0734, 0.4852], ["O", 0.4462, 0.9183, 0.6845], ["Al", 0.7269, 0.8159, 0.8199], ["Al", 0.2577, 0.8363, 0.4038], ["O", 0.9304, 0.2762, 0.7025], ["Al", 0.0894, 0.9362, 0.6177], ["N", 0.2994, 0.3361, 0.0612], ["Al", 0.2726, 0.0548, 0.0096], ["O", 0.6001, 0.6258, 0.0619], ["O", 0.6426, 0.4963, 0.8892], ["O", 0.218, 0.9193, 0.0284], ["O", 0.1662, 0.8761, 0.5071], ["Al", 0.325, 0.6677, 0.2531], ["O", 0.2173, 0.1654, 0.9199], ["O", 0.2765, 0.6882, 0.3927], ["Ca", 0.1632, 0.8369, 0.8568], ["O", 0.2193, 0.2848, 0.653], ["O", 0.2572, 0.1709, 0.4428], ["O", 0.7815, 0.141, 0.5812], ["N", 0.6383, 0.3315, 0.7044], ["Ca", 0.9983, 0.071, 0.1027], ["O", 0.221, 0.7293, 0.1608], ["O", 0.7242, 0.3953, 0.4246], ["N", 0.3889, 0.5315, 0.9381], ["Al", 0.6764, 0.5378, 0.4155], ["O", 0.9625, 0.0986, 0.8842], ["O", 0.0187, 0.8768, 0.1432], ["Al", 0.9779, 0.3101, 0.1793], ["O", 0.4333, 0.7729, 0.2432], ["Ca", 0.8454, 0.9227, 0.6243], ["O", 0.1174, 0.389, 0.8356], ["N", 0.0104, 0.0649, 0.5823], ["Ca", 0.403, 0.5673, 0.4978], ["Ca", 0.9165, 0.4582, 0.3599], ["Ca", 0.0943, 0.5851, 0.1854], ["Ca", 0.6112, 0.7002, 0.2349], ["N", 0.5798, 0.815, 0.8627], ["O", 0.4177, 0.0397, 0.0031], ["N", 0.7451, 0.2695, 0.9418], ["N", 0.675, 0.5815, 0.5554]]}, "run_times": ["r²SCAN and HSE06 on the channel's crystal in our DFT code (8 atoms): 120 s on 16 vCPUs (Intel Xeon).", "melt and quench of the insulator on the channel with PET-MAD, 10 runs (239 atoms): 692 to 1,251 s each on 16 vCPUs (AMD EPYC, Intel Xeon).", "r²SCAN relaxation of the stack in our DFT code, 10 runs (239 atoms): 143 to 732 s each on 16 vCPUs (AMD EPYC, Intel Xeon).", "melt, quench and vibrations of the glass with PET-MAD, on its energy's gradient, 6 runs (124 atoms): 4,008 to 4,575 s each on 4 vCPUs (AMD EPYC).", "r²SCAN relaxation of the glass in our DFT code, 6 runs (124 atoms): 148 to 582 s each on 16 vCPUs (AMD EPYC, Intel Xeon).", "levels of the glass in our DFT code, once with HSE06 and twice with dielectric-dependent PBE0, 6 runs (124 atoms): 272 to 1,134 s each on 16 vCPUs (AMD EPYC, Intel Xeon)."]}